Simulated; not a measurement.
{"material": "TiNi₃ on 4H-SiC(0001)", "family": "contacts to silicon carbide", "design": {"semiconductor": "4H-SiC", "face": "(0001)", "contact": "TiNi3"}, "name": "TiNi₃ on 4H-SiC(0001)", "semiconductor": "4H-SiC", "semiconductor_face": "(0001)", "contact": "TiNi3", "contact_structure": "relaxed from COD 1010452", "contact_space_group": "P6_3/mmc", "spin": "none, so any magnetic order is left out", "terminating_element": null, "segregated_element": null, "method": "Periodic cells of alternating semiconductor and contact, each with two interfaces and its own orientation of the contact, which takes the strain. The learned potential PET-MAD chose each cell's endings and arrangement. Our DFT code then relaxed all but the semiconductor's middle in r²SCAN (PAW, 480 eV). A barrier joins r²SCAN's Fermi level to the bulk's HSE06 band edges through the electrostatic potential in that middle, with spin–orbit coupling in the valence edge. It is the named face's, and the interface energy is the mean of that face's and the opposite one's. The interface energy is against the bulk semiconductor and the strained contact, whose strain energy is the learned potential's, at the chemical potentials given, which are in the middle of any range that is left free, and against the pure element for any added atoms. That with no reservoir has each cell at the potentials that favour it least, of those that the two crystals allow. A relaxation has settled once its forces are under 0.12 eV/Å and the next step promises under 0.03 eV, or once they are under 0.35 eV/Å and two steps have gained under 0.03 eV.", "check_against_measurements": {"summary": "This method failed its comparison with measurements on such contacts. Against 8 published barriers of cleanly laid or reacted contacts on bare 6H-SiC, it was 0.39 eV off (root mean square), and 0.18 eV too high on average. Seven more, on oxygen-covered 3C-SiC, were 0.71 eV too low. Over all 15, the difference between two contacts was 0.51 eV off, which is worse than the 0.41 eV of predicting none, and had the right sign in only 12 of 23 pairs that differ by 0.2 eV or more. Most compounds, and interface energies, are unchecked. The calculated gaps are 0.11 to 0.14 eV under the measured ones in Hara's thesis (Kyoto University). So these values are this method's, and aren't known to be a real contact's.", "properties": {}}, "notes": ["with one cell, the barrier is that of the arrangement found, and another search could give a different one", "on this polar face the barrier is rough, as the potential's slope in the semiconductor's middle is followed in a straight line to the face", "every interface is clean and at 0 K; the search lets the outer 3 to 4 Å of each crystal mix, which for a reactive metal can take up most or all of the contact, as that may be only 11 Å thick", "the search is short and can miss the lowest arrangement, and the barriers have no image lowering or band bending", "the k-mesh is shifted to leave out the zone's centre, so states at a band's very edge aren't sampled; a negative barrier means that the Fermi level lies in the band, and its size is rough", "VASP supplied the band edges' small steps from the k-mesh to the true extrema, and the spin–orbit shift", "the search could add or remove outer atoms, so the element that meets the contact needn't be the one that usually ends this face"], "electron_barrier_eV": 1.69, "hole_barrier_eV": 1.44, "hse06_band_gap_eV": 3.14, "interface_energy_J_per_m2": 1.41, "interface_energy_with_no_reservoir_J_per_m2": 2.18, "values_are": "means over the cells", "cells_without_a_result": 0, "barrier_standard_error_eV": 0.27, "barrier_standard_error_is": "from the 0.27 eV by which such a contact's cells usually scatter", "chemical_potentials_against_the_elements_eV": {"Si": -0.36, "C": -0.36, "Ti": -0.94, "Ni": -0.31}, "cells": [{"contact_face": "(0001)", "contact_strains_percent": [5.4, 5.4], "area_angstrom2": 24.6, "formula": "C24Ni30Si28Ti9", "electron_barrier_eV": 1.69, "hole_barrier_eV": 1.44, "interface_energy_J_per_m2": 1.41, "rough_electron_barrier_at_the_opposite_face_eV": 1.06, "k_mesh": [6, 6, 1], "largest_force_eV_per_angstrom": 0.065, "relaxation_settled": true, "thickest_mixed_layer_angstrom": 0.8, "contact_atoms": 39, "contact_atoms_over_3.6_angstrom_from_the_semiconductors": 28, "structure_from_the_learned_potential": {"lattice_angstrom": [[0.0, 5.327, 0.0], [-4.614, -2.664, 0.0], [0.002, -0.001, 41.915]], "species": ["Ti", "Ni", "Ni", "Ni", "Si", "Ni", "Ni", "Ni", "Si", "Si", "Si", "C", "C", "C", "Si", "Si", "Si", "C", "C", "C", "Si", "Si", "Si", "C", "C", "C", "Si", "Si", "Si", "C", "C", "C", "Si", "Si", "Si", "C", "C", "C", "Si", "Si", "Si", "C", "C", "C", "Si", "Si", "Si", "C", "C", "C", "Si", "Si", "Si", "C", "C", "C", "Si", "Si", "Si", "Ni", "Ni", "Ni", "Ti", "Ti", "Ni", "Ni", "Ni", "Ti", "Ni", "Ni", "Ni", "Ni", "Ni", "Ni", "Ti", "Ti", "Ni", "Ni", "Ni", "Ni", "Ni", "Ni", "Ti", "Ti", "Ni", "Ni", "Ni", "Ni", "Ni", "Ni", "Ti"], "cartesian_positions_angstrom": [[-4.619, 2.658, -13.478], [-2.388, 1.258, -13.458], [-4.519, -0.034, -13.46], [-2.337, -1.234, -13.46], [-1.538, 2.664, -11.964], [-1.562, 0.493, -11.185], [-3.403, -1.565, -11.181], [-4.26, 1.056, -11.183], [-1.524, 4.134, -9.751], [-0.271, 1.911, -9.75], [-2.823, 1.937, -9.751], [-0.008, 1.774, -7.87], [-1.534, 4.432, -7.87], [-3.072, 1.78, -7.87], [-4.608, 0.888, -7.244], [-3.08, -1.774, -7.244], [-1.539, 0.881, -7.244], [-1.538, 0.884, -5.353], [-3.078, -1.775, -5.354], [-4.611, 0.889, -5.354], [-4.614, -0.888, -4.722], [-1.538, 4.438, -4.722], [-3.074, 1.775, -4.722], [-4.614, -0.888, -2.836], [-1.538, 4.44, -2.836], [-3.076, 1.776, -2.836], [-3.076, 0.0, -2.205], [0.0, 0.0, -2.205], [-1.538, 2.664, -2.205], [-3.076, 0.0, -0.312], [0.0, 0.0, -0.312], [-1.538, 2.664, -0.312], [-4.614, -0.888, 0.312], [-1.538, 4.44, 0.312], [-3.076, 1.776, 0.312], [-4.614, -0.888, 2.199], [-1.538, 4.44, 2.199], [-3.076, 1.776, 2.199], [-1.538, 0.888, 2.83], [-3.076, -1.776, 2.83], [-4.614, 0.888, 2.83], [-1.54, 0.89, 4.725], [-3.073, -1.774, 4.725], [-4.613, 0.886, 4.725], [-4.613, -0.894, 5.351], [-1.532, 4.444, 5.35], [-3.081, 1.78, 5.351], [-3.086, 1.783, 7.24], [-1.528, 4.448, 7.24], [-4.612, -0.898, 7.241], [-1.538, 2.666, 7.849], [-3.075, 0.002, 7.852], [-4.614, 2.665, 7.912], [-1.539, 2.666, 9.712], [-3.077, 0.002, 9.721], [-4.616, 2.666, 9.888], [-0.01, 1.842, 10.425], [-3.016, 1.753, 10.426], [-1.59, 4.402, 10.425], [-2.3, -1.256, 12.576], [-4.554, -0.048, 12.578], [-2.38, 1.298, 12.578], [-4.614, 2.662, 12.61], [-1.541, 2.66, 14.481], [-3.798, -1.291, 14.57], [-1.602, 0.017, 14.57], [-3.834, 1.265, 14.57], [-4.617, 2.659, 16.579], [-2.296, 3.986, 16.541], [-4.625, -0.011, 16.542], [-2.31, 1.34, 16.542], [-2.999, 2.661, 18.534], [-0.811, 3.923, 18.534], [-0.811, 1.397, 18.534], [-3.078, -0.003, 18.51], [-4.616, 2.659, 20.519], [-4.612, -0.004, 20.515], [-2.312, 1.324, 20.515], [-2.311, 3.994, 20.516], [-3.81, -1.27, 22.504], [-3.81, 1.262, 22.504], [-1.618, -0.004, 22.504], [-1.54, 2.66, 22.486], [-4.618, 2.658, 24.493], [-2.305, 3.979, 24.484], [-4.628, -0.002, 24.485], [-2.301, 1.337, 24.484], [-3.014, 2.657, 26.493], [-0.808, 3.935, 26.493], [-0.802, 1.386, 26.493], [-3.078, -0.003, 26.419]]}, "structure_relaxed_in_r2scan": {"lattice_angstrom": [[0.0, 5.327, 0.0], [-4.614, -2.664, 0.0], [0.01, -0.005, 41.91]], "species": ["Ti", "Ni", "Ni", "Ni", "Si", "Ni", "Ni", "Ni", "Si", "Si", "Si", "C", "C", "C", "Si", "Si", "Si", "C", "C", "C", "Si", "Si", "Si", "C", "C", "C", "Si", "Si", "Si", "C", "C", "C", "Si", "Si", "Si", "C", "C", "C", "Si", "Si", "Si", "C", "C", "C", "Si", "Si", "Si", "C", "C", "C", "Si", "Si", "Si", "C", "C", "C", "Si", "Si", "Si", "Ni", "Ni", "Ni", "Ti", "Ti", "Ni", "Ni", "Ni", "Ti", "Ni", "Ni", "Ni", "Ni", "Ni", "Ni", "Ti", "Ti", "Ni", "Ni", "Ni", "Ni", "Ni", "Ni", "Ti", "Ti", "Ni", "Ni", "Ni", "Ni", "Ni", "Ni", "Ti"], "cartesian_positions_angstrom": [[-4.629, 2.664, -13.455], [-2.4, 1.266, -13.432], [-4.53, -0.028, -13.45], [-2.346, -1.229, -13.439], [-1.54, 2.67, -11.951], [-1.56, 0.503, -11.162], [-3.398, -1.577, -11.155], [-4.261, 1.058, -11.169], [-1.514, 4.129, -9.749], [-0.272, 1.911, -9.748], [-2.821, 1.948, -9.747], [-0.011, 1.779, -7.87], [-1.534, 4.43, -7.872], [-3.069, 1.784, -7.872], [-4.609, 0.89, -7.245], [-3.08, -1.772, -7.246], [-1.539, 0.884, -7.246], [-1.538, 0.884, -5.351], [-3.077, -1.774, -5.351], [-4.61, 0.889, -5.351], [-4.613, -0.888, -4.723], [-1.537, 4.439, -4.723], [-3.074, 1.776, -4.723], [-4.614, -0.888, -2.836], [-1.538, 4.44, -2.836], [-3.076, 1.776, -2.836], [-3.076, 0.0, -2.205], [0.0, 0.0, -2.205], [-1.538, 2.664, -2.205], [-3.076, 0.0, -0.312], [0.0, 0.0, -0.312], [-1.538, 2.664, -0.312], [-4.614, -0.888, 0.312], [-1.538, 4.44, 0.312], [-3.076, 1.776, 0.312], [-4.614, -0.888, 2.199], [-1.538, 4.44, 2.199], [-3.076, 1.776, 2.199], [-1.538, 0.888, 2.83], [-3.076, -1.776, 2.83], [-4.614, 0.888, 2.83], [-1.54, 0.89, 4.721], [-3.072, -1.774, 4.721], [-4.613, 0.885, 4.721], [-4.613, -0.895, 5.35], [-1.531, 4.443, 5.35], [-3.082, 1.78, 5.351], [-3.084, 1.782, 7.235], [-1.527, 4.444, 7.235], [-4.614, -0.899, 7.235], [-1.537, 2.664, 7.85], [-3.075, 0.0, 7.845], [-4.613, 2.663, 7.914], [-1.536, 2.663, 9.71], [-3.074, -0.0, 9.704], [-4.613, 2.663, 9.886], [-0.001, 1.842, 10.422], [-3.015, 1.744, 10.424], [-1.594, 4.403, 10.422], [-2.299, -1.257, 12.584], [-4.559, -0.044, 12.584], [-2.38, 1.308, 12.587], [-4.615, 2.665, 12.552], [-1.54, 2.663, 14.462], [-3.807, -1.306, 14.558], [-1.582, 0.021, 14.558], [-3.847, 1.284, 14.56], [-4.618, 2.662, 16.567], [-2.299, 3.99, 16.533], [-4.627, -0.011, 16.534], [-2.313, 1.343, 16.533], [-3.009, 2.663, 18.533], [-0.808, 3.929, 18.533], [-0.809, 1.389, 18.534], [-3.079, -0.003, 18.492], [-4.617, 2.661, 20.515], [-4.61, -0.003, 20.517], [-2.314, 1.324, 20.517], [-2.313, 4.0, 20.517], [-3.813, -1.274, 22.511], [-3.815, 1.271, 22.512], [-1.609, -0.004, 22.512], [-1.541, 2.661, 22.474], [-4.618, 2.661, 24.485], [-2.304, 3.976, 24.496], [-4.634, -0.002, 24.496], [-2.302, 1.343, 24.494], [-3.022, 2.663, 26.512], [-0.804, 3.94, 26.51], [-0.805, 1.38, 26.51], [-3.074, -0.001, 26.417]]}}], "notes_on_the_results": {"notes": ["the search could add or remove atoms at the chemical potentials given, as if from a reservoir, and the interface energy includes what that gained; had the two crystals been their only source, with pure elements left over, the same cells would give 2.18 J/m², or less if those elements reacted in turn"]}, "run_times": ["structure search with the learned potential PET-MAD (91 atoms): 626 s on 16 vCPUs (AMD EPYC).", "r²SCAN relaxation in our DFT code (91 atoms): 94 s on 16 vCPUs (AMD EPYC).", "r²SCAN single point in our DFT code (91 atoms): 577 s on 16 vCPUs (AMD EPYC)."]}